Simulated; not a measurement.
{"step": "Si2H6* → 2 SiH3*", "covered_by": "PF3*, 2 in the cell, or 1.8 a nm²", "face": "CoSi₂(111)", "about": "Part of a network of reactions for the thermal atomic layer deposition of CoSi2 on itself. The slab was cut from the crystal at rev-vdW-DF2's lattice (a = 5.349 Å), and is 10.7 Å thick, with its lowest 50% of atoms held and Si outermost. In rev-vdW-DF2 it had the lowest surface energy of 18 endings of 9 low-index faces that aren't polar, each in its smallest cell, at chemical potentials midway between those of the film's equilibria with its two neighbouring solids. In rev-vdW-DF2's tests of this slab with Cl, CO and an adatom, a finer k-mesh than the energies' moved an energy of adsorption by up to 0.02 eV (1.6%), a wider cell (where the site was the same) by 0.01 eV (1.2%), and more held layers by 0.09 eV (7.5%), where the percentages are of those energies' mean size.", "method": "Plane-wave PAW DFT in our DFT code. rev-vdW-DF2 made the structures and vibrations, from starts that learned potentials proposed, and r²SCAN+rVV10, optB88-vdW and RPBE are single points on those structures. optB88-vdW is close kin to rev-vdW-DF2, so their agreement shows little. RPBE has no dispersion, so it binds large fragments too weakly, to the slab and to each other. A star marks what is adsorbed. Energies are electronic, with no zero-point energy unless they say so. PET-MAD ran with D3 dispersion. The slab is Co36Si72, with its lowest 54 atoms held, in a cell of 1.12 nm² by 30 Å, with a dipole correction. Its k-mesh is 2×2 shifted for structures and 3×3 shifted for energies, which are extrapolated from a Gaussian smearing of 0.2 eV. Each energy had a search for lower electronic states. rev-vdW-DF2's also tested for a magnet, and the other methods have spin only where it found one. In a bond or a structure the slab's atoms are marked (s) and the layer's (l), and z is from the slab's highest atom under the layer alone. Atoms count as bonded within 1.22 times the sum of their covalent radii plus 0.1 Å, and hollows of different stacking aren't told apart. Wavenumbers are with the slab held still, so by the reduced mass the stretch of a bond to one of its atoms is too low, by up to about half where that atom is much the lighter. The layer is held still too, so the stretch of a heavy atom's bond to one of its light atoms can be several times too low. The layer's copies are spectators, and whatever the equation names is added to them. Every structure has that same count, which stay whole on the slab but are arranged anew, and its energy is taken against the layer alone, as its own search arranged it, which needn't be the lowest way. What is added can squeeze the spectators into the rest of a small cell, which can cost more than on a wide face at this coverage. Only a metal atom that is added, bare or in a complex, may bond to spectators, and not if one of its ligands is their like. Any other bond to one counts as another species, and so as another step. Whether such a layer would form, or last at a process's temperature, isn't tested here. Each reactant and product is at its lowest found, in a cell of its own with the whole layer. But Si2H6* was sought by landing the free molecule, so a lower form may lie behind a barrier. A path may pass through such a form, and the values still count from the given one.", "the_layer_alone_in_rev-vdW-DF2": {"copies_by_their_bonds": {"P to 1 Co": 2}}, "search": "The learned potential PET-MAD began 18 scans and 40 guesses with the bonds half made, tried tops in 112 further arrangements of the spectators, and refined the lowest. DFT tried 1 of its lowest paths, and a lower one may exist. Moves between sites, of the spectators too, are taken to be faster than the step.", "known_errors": ["Against 15 barriers of small molecules on Ru, Rh, Ir and NiAl, derived from measurements (three are those of functionals that match molecular beams, one of them RPBE), the mean absolute error was 0.41 eV (46% of the mean size) in rev-vdW-DF2, 0.50 (55%) in r²SCAN+rVV10, 0.35 (39%) in optB88-vdW and 0.16 (18%) in RPBE. On average rev-vdW-DF2 put the 7 from the gas 0.56 eV (77%) too low, the 5 splittings on the surface 0.29 eV (31%) too low and the 3 recombinations 0.28 eV (22%) too high. In rev-vdW-DF2, 29 differences between them of over 0.2 eV (0.87 on average) were 58% off, and 86% had the right sign. So rev-vdW-DF2 missed our pass mark (0.2 eV and 25%, with differences under 50% off and 85% right in sign). RPBE met it. Trends between faces are barely tested. No measured case had a halogen, a precursor or a large ligand, or was on Mo or a silicide.", "That check is of clean faces. Among spectators only two values were checked, water's binding among O on Ru and CO's barrier to burning among O on Rh (with 0.44 of a layer, against the measured 0.5), and the mean absolute error was 0.18 eV (20% of the mean size) in rev-vdW-DF2, 0.33 (37%) in r²SCAN+rVV10, 0.18 (21%) in optB88-vdW and 0.27 (30%) in RPBE. These are too few for a pass.", "A lower arrangement may exist. A fragment that is no step's reactant has seldom had such a start.", "Of 161 random states and tops on covered faces, a search twice as long from another seed found one lower by over 0.1 eV for 29 (18%), by 1.12 eV at most, and only a higher one for 25. It found one for 1 of the 2 that had none.", "In 14 random cases with no spin in the narrower cells, VASP's r²SCAN+rVV10 gave the saddles' heights over their two ends within 0.008 eV of this program's on average (1.0% of their mean size), and 0.04 eV at worst."], "outcome": "The top is a saddle that was converged on DFT's forces, with a negative curvature along its mode. DFT relaxations from its two sides gave the structures before and after it. Those could stop at 0.05 eV/Å, so either may be a shelf and no true minimum.", "top_above_the_reactants_eV": {"covered": {"rev-vdW-DF2": 0.81, "r²SCAN+rVV10": 0.78, "optB88-vdW": 0.92, "RPBE": 1.16, "range": "0.38 eV, 41% of their mean size (0.14 eV without RPBE)"}, "clean": {"rev-vdW-DF2": 0.75, "r²SCAN+rVV10": 0.72, "optB88-vdW": 0.87, "RPBE": 0.98}}, "top_above_the_free_molecule_eV": {"covered": {"rev-vdW-DF2": 0.38, "r²SCAN+rVV10": 0.37, "optB88-vdW": 0.39, "RPBE": 1.35, "range": "0.98 eV, 157% of their mean size (0.02 eV without RPBE)", "signs": "agree"}, "clean": {"rev-vdW-DF2": 0.4, "r²SCAN+rVV10": 0.39, "optB88-vdW": 0.44, "RPBE": 1.17}}, "top_above_the_products_eV": {"covered": {"rev-vdW-DF2": 2.15, "r²SCAN+rVV10": 2.51, "optB88-vdW": 2.02, "RPBE": 2.23, "range": "0.49 eV, 22% of their mean size (0.49 eV without RPBE)"}, "clean": {"rev-vdW-DF2": 2.27, "r²SCAN+rVV10": 2.54, "optB88-vdW": 2.19, "RPBE": 2.21}}, "reaction_energy_eV": {"covered": {"rev-vdW-DF2": -1.34, "r²SCAN+rVV10": -1.73, "optB88-vdW": -1.1, "RPBE": -1.07, "range": "0.66 eV, 50% of their mean size (0.63 eV without RPBE)", "signs": "agree"}, "clean": {"rev-vdW-DF2": -1.53, "r²SCAN+rVV10": -1.82, "optB88-vdW": -1.32, "RPBE": -1.23}}, "rise_of_the_top_from_the_clean_face_eV": {"rev-vdW-DF2": -0.02, "r²SCAN+rVV10": -0.01, "optB88-vdW": -0.05, "RPBE": 0.18, "range": "0.23 eV, of values near zero (0.04 eV without RPBE)", "signs": "differ, but only by RPBE's"}, "rates": {"about": "By transition-state theory, at kT/h over the highest in free energy of the top and the two sides, with no tunnelling, diffusion or count of equivalent paths. Where two fragments meet, a constant is per site, and is to be multiplied by both coverages. The adsorbate's atoms vibrate harmonically on a rigid slab, with imaginary modes and those under 50 cm⁻¹ raised to that, which understates the entropy of what is loosely bound. They leave out the layer's own vibrations and the entropy of its arrangements.", "°C": [200, 300, 400], "forward": {"rev-vdW-DF2_zero_point_change_to_the_top_eV": 0.0, "rev-vdW-DF2_prefactor_over_the_top_at_300_°C_per_s": "7.8e+10", "log10_rate_constant_per_s": {"rev-vdW-DF2": [2.3, 3.8, 4.8], "r²SCAN+rVV10": [2.6, 4.1, 5.1], "optB88-vdW": [1.1, 2.8, 4.0], "RPBE": [-1.4, 0.7, 2.2], "range": [4.0, 3.4, 2.9], "range_without_RPBE": [1.5, 1.3, 1.1]}}, "backward": {"rev-vdW-DF2_zero_point_change_to_the_top_eV": 0.0, "rev-vdW-DF2_prefactor_over_the_top_at_300_°C_per_s": "2.4e+12", "log10_rate_constant_per_s": {"rev-vdW-DF2": [-10.6, -6.6, -3.7], "r²SCAN+rVV10": [-14.4, -9.7, -6.4], "optB88-vdW": [-9.2, -5.5, -2.8], "RPBE": [-11.4, -7.2, -4.3], "range": [5.2, 4.2, 3.6], "range_without_RPBE": [5.2, 4.2, 3.6]}}, "from_the_gas": {"about": "Of an ideal gas that is trapped at every collision, and then either leaves or takes this step, on 15 sites a nm². It assumes a free way to where the path begins, which may be a ready hole in the layer, so the real chance may be orders of magnitude lower.", "collisions_per_site_and_s_at_10_Pa": [10000.0, 9300.0, 8600.0], "log10_chance_per_collision_if_the_way_in_is_free": {"rev-vdW-DF2": [-8.6, -7.8, -7.1], "r²SCAN+rVV10": [-8.5, -7.7, -7.0], "optB88-vdW": [-8.7, -7.8, -7.2], "RPBE": [-19.0, -16.3, -14.4], "range": [10.5, 8.6, 7.4], "range_without_RPBE": [0.2, 0.1, 0.2]}}}, "in_rev-vdW-DF2": {"apart": {"Si2H6*": "it lies clear of the slab", "SiH3*": "Si to 1 Co and 3 Si"}, "along_the_path": {"before": {"eV_against_the_top_on_the_structures_mesh": -0.81, "parting_Si1–Si5_Å": 2.35, "bonded": "it lies clear of the slab"}, "top": {"eV_against_the_top_on_the_structures_mesh": 0.0, "parting_Si1–Si5_Å": 2.6, "bonded": "Si to 1 Si (×2)"}, "after": {"eV_against_the_top_on_the_structures_mesh": -1.27, "parting_Si1–Si5_Å": 3.36, "bonded": "Si to 1 Co and 2 Si; H to 1 Si; Si to 1 Si"}}, "at_the_top": {"bonds_to_the_slab_Å": {"Si1–Si(s)": [2.77], "Si5–Si(s)": [2.56]}, "own_bonds_Å": {"Si1–H2": 1.48, "Si1–H3": 1.49, "Si1–H4": 1.5, "Si1–Si5": 2.6, "Si5–H6": 1.5, "Si5–H7": 1.51, "Si5–H8": 1.5}, "bader_charge_e": 0.12, "bader_charges_e": {"Si1": 1.98, "H2": -0.63, "H3": -0.64, "H4": -0.62, "Si5": 1.93, "H6": -0.63, "H7": -0.63, "H8": -0.63}, "work_function_eV": {"the_layer_alone": 5.28, "with_it": 5.04}, "wavenumbers_cm-1": "164i 73 88 113 135 248 282 368 427 472 499 521 792 818 851 877 900 935 1982 2075 2109 2130 2142 2211", "to_the_nearest_spectators_Å": ["Si1–F(l) 3.21", "Si1–F(l) 3.55"], "structure_Å": "Si1 0.00 0.00 2.57; H2 -1.47 -0.17 2.47; H3 0.48 1.38 2.28; H4 0.35 -0.33 4.00; Si5 1.99 -1.67 2.39; H6 1.27 -2.66 3.25; H7 3.10 -2.40 1.67; H8 2.65 -0.60 3.21; Si(s) 0.92 -1.01 0.16; F(l) -1.67 -2.75 2.62; F(l) -2.91 2.04 2.61"}}, "notes": ["In RPBE the reactant lies above the free molecule at this structure, so barriers and rates from that state mean little there."], "run_times": ["a search for a fragment's layers with the learned potential PET-MAD (144 atoms): 6,274 s on 16 vCPUs (AMD EPYC).", "anneals by molecular dynamics, and relaxations with a learned potential, and not DFT (116 atoms): 152 s on one shared H100.", "relaxations with a learned potential, and not DFT (116 atoms): 1 s on one shared H100.", "rev-vdW-DF2 relaxation of a slab in our DFT code, 3 runs (116 atoms): 50 to 92 s each on 16 vCPUs (AMD EPYC).", "rev-vdW-DF2 single point on a slab in our DFT code, with a search for lower electronic states, 4 runs (116 to 124 atoms): 32 to 415 s each on 16 vCPUs (AMD EPYC).", "a search for a fragment's poses with the learned potential PET-MAD (116 atoms): 354 s on 16 vCPUs (AMD EPYC).", "a search for a step's saddles with the learned potential PET-MAD, 2 runs (116 to 124 atoms): 2,392 to 4,987 s each on 16 vCPUs (AMD EPYC).", "a search for a fragment's poses among spectators with the learned potential PET-MAD (124 atoms): 309 s on 16 vCPUs (AMD EPYC).", "rev-vdW-DF2 search for a saddle and its ends in our DFT code, with the learned potential PET-MAD choosing the steps (124 atoms): 1,781 s on 16 vCPUs (Intel Xeon).", "r²SCAN+rVV10 single point on a slab in our DFT code, with a search for lower electronic states, 2 runs (116 to 124 atoms): 160 to 388 s each on 16 vCPUs (AMD EPYC).", "optB88-vdW single point on a slab in our DFT code, with a search for lower electronic states, 2 runs (116 to 124 atoms): 53 to 61 s each on 16 vCPUs (AMD EPYC).", "RPBE single point on a slab in our DFT code, with a search for lower electronic states, 2 runs (116 to 124 atoms): 74 to 79 s each on 16 vCPUs (AMD EPYC, Intel Xeon).", "rev-vdW-DF2 force constants of an adsorbate by finite differences in our DFT code, 2 runs (124 atoms): 315 to 660 s each on 16 vCPUs (AMD EPYC, Intel Xeon)."]}